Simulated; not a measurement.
{"formula": "BiB3O6", "space_group": "P2_1/c", "property": "point defect", "of": {"defect": "Be on B's site", "site": ["B", "4e", 0.319, 0.6614, 0.7941]}, "method": {"name": "HSE06 supercell at one k-point, with the atoms held where r²SCAN left them after a search in PBEsol, and corrected for its size", "program": "VASP 6.6.1, with our DFT code for the band gap and the permittivities, and pydefect 0.10.1 for the correction", "known_error": "Only two deep acceptors' levels were checked, which were 0.06 and 0.13 eV deeper than measured; it binds localised holes less deeply than our study in r²SCAN, by up to 2 eV in the widest gaps."}, "notes": ["This Be has no valence electron left to give once the defect's charge is −1, so at +1 the further holes are on the host's atoms. Only the nearest neighbours are listed, so longer bonds may be left out.", "In such a compound of Bi, HSE06's gap may be too wide as well as too narrow, and the levels' depths err with it.", "The remaining notes are on the crystal's structure and ground state.", "With spin–orbit coupling a gap in r²SCAN is usually too narrow, so it needn't be nearer the real one than the gap without."], "caution": "Some of these results are doubtful; see the notes after them.", "values": {"host_band_gap_eV": 4.93, "stable_charges": null, "transition_levels": [{"charges": "+1/0", "above_valence_band_eV": null, "below_conduction_band_eV": null}, {"charges": "0/-1", "above_valence_band_eV": null, "below_conduction_band_eV": null}]}, "structure": {"cell": {"a": 4.263, "b": 11.713, "c": 7.278, "beta": 91.02}, "sites": [["Bi", "4e", 0.1609, 0.1149, 0.3695], ["B", "4e", 0.2, 0.0926, 0.8687], ["B", "4e", 0.3105, 0.6253, 0.4348], ["B", "4e", 0.319, 0.6614, 0.7941], ["O", "4e", 0.1481, 0.6266, 0.6173], ["O", "4e", 0.1929, 0.5296, 0.3215], ["O", "4e", 0.2117, 0.7223, 0.3246], ["O", "4e", 0.2288, 0.5795, 0.9389], ["O", "4e", 0.3441, 0.1581, 0.7258], ["O", "4e", 0.3559, 0.1162, 0.0411]], "relaxed_in": "r²SCAN", "starting_structure": "a calculated one from the Materials Project"}, "ground_state": {"method": "r²SCAN", "program": "our DFT code", "energy_above_hull_meV_per_atom": 0, "magnetic_order": "none"}, "notes_on_the_results": {"notes": ["Charges from +3 to −1 were calculated, in a supercell of 120 atoms whose images lie 8.5 Å apart. There, at one mean-value k-point, away from Γ, VASP relaxed 16 defect structures with PBEsol, and then, with r²SCAN, the best at each charge that the defect held. A relaxation stops, often at its first step in the second functional, once it is predicted to gain under 4 meV more in the first or 8 meV in the second, and that gain is counted. One that runs out of steps may have up to 50 meV left. The size correction (after Kumagai and Oba) uses a static permittivity of 11 to 26 by axis. Of three sites it is on the one that is lowest at a charge of −1, by 0.07 and 0.16 eV in PBEsol. Its other charges were started only there, and on another site its levels may differ.", "VASP then ran HSE06 on four of the defect's structures and on the perfect cell, with the atoms held. Those are the states that were stable in r²SCAN or might become so, and the hybrid hasn't tested any other charge. The valence-band top is the perfect cell's highest level, moved by r²SCAN's step from its k-point to the true top, and the gap of 4.9 eV is HSE06's by our DFT code. These values leave out spin–orbit coupling, which narrows the ground state's gap by 0.54 eV.", "As the Fermi level rises through the gap, the defect's charge seems to go from +1 to 0, then −1. (+1/0) isn't settled: at a charge of 0, the study in r²SCAN, with self-interaction taken out, traps its hole, and the hybrid binds it less than that study does, and by under 0.6 eV if at all, on a structure from that study. The charge of +1 may not be stable at all, since the state at a charge of 0 may lie lower. (0/−1) isn't settled: at a charge of 0, the study in r²SCAN, with self-interaction taken out, traps its hole, and the hybrid binds it less than that study does, and by under 0.6 eV if at all, on a structure from that study. Whatever that state's energy, the charges +1 and −1 cross 0.41 eV above the valence-band top and 4.52 eV below the conduction-band bottom, so the acceptor level is at least that deep.", "Counting from the valence-band top, the study from r²SCAN's energies, in the same gap, has (0/−1) at 1.09 eV. That study's energy at a charge of 0 isn't plain r²SCAN's, whose self-interaction tends to spread a carrier. The trapped hole's energy is taken from its orbital, as calculated in the same structure without that carrier.", "At a charge of −1, it has 4 O at 1.57 to 1.63 Å, where B had 4 O at 1.45 to 1.52 Å. At a charge of +1, it has 4 O at 1.52 to 1.63 Å, where B had 4 O at 1.45 to 1.52 Å, and lies 0.3 Å off the site, and one O atom has moved 0.7 Å off its site, and two O have formed a bond of 1.51 Å.", "At a charge of +1, HSE06 leaves a force of 0.8 eV/Å, net of any in the perfect cell, on an atom, so that state might gain up to some tenths of an eV by relaxing. With self-interaction taken out, the study in r²SCAN traps a hole 1.09 eV from the valence-band top, at a charge of 0. Methods can differ by half an eV or more on such a carrier, even on one structure.", "These further numbers aren't settled. A state at a charge of 0 isn't counted, since a carrier is bound less than in r²SCAN with its self-interaction taken out. If it is counted, then by HSE06's own states, at +1, 0 and −1, (+1/0) lies 0.27 eV above the valence-band top, and (0/−1) lies 0.55 eV above the valence-band top.", "No starting structure put a second hole into the first one's distortion, so a state with two may lie lower than any here, which would deepen its level or add one.", "Another form of this crystal is 4 meV per atom lower, so this one may be unstable to a distortion that this supercell can't hold.", "The remaining notes are on the crystal's structure and ground state.", "Without spin–orbit coupling, a wide gap in r²SCAN of an oxide of Bi is typically within about 10% of the measured edge of absorption."]}, "run_times": {"this_property": ["Our DFT code, r²SCAN single point (40 atoms, 24 k-points): 19 s on 4 vCPUs (AMD EPYC).", "Our DFT code, HSE06 single point with band energies (40 atoms, 20 k-points, bands at 4 k-points): 2.9 min on 16 vCPUs (AMD EPYC).", "Our DFT code, r²SCAN single point with band energies (40 atoms, 56 k-points, bands at 4 k-points): 15 s on 16 vCPUs (AMD EPYC).", "Our DFT code, r²SCAN DFPT Γ-point phonons, permittivity and Born charges with their ground state (40 atoms, 24 k-points, further k-points of its own for the field's response): 87 s on 16 vCPUs (AMD EPYC).", "pydefect, finite-size charge corrections, 27 runs: 2 to 10 s each on 4 vCPUs, summing to 82 s.", "Its runs, timed or not, include those on the perfect crystal, and the semilocal search for the defect's structures."]}}